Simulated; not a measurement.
{"material": "amorphous SiO₂/largely crystalline HfO₂ with an oxide layer of 50% Mg and 50% V, at 3.6×10¹⁴ cations/cm²", "family": "thinner and thicker dipole layers between amorphous silica and largely crystalline hafnia", "design": {"dopant": "V", "codopant": "Mg", "share": 50, "cations": 4}, "added_cations_1e14_per_cm2": {"Mg": 1.81, "V": 1.81}, "method": "Learned potentials made this structure. NEP89 quenched the two films, and PET-MAD relaxed them, and then, with every mass set to 25 u, melted the middle of the stack at 5000 K, held it at 3200 K for 4.5 ps, cooled it to 1400 K in 9 ps and then to 100 K, and relaxed it. r²SCAN at 500 eV (PAW, Γ point, dipole correction) then relaxed it for up to 12 steps, towards 0.12 eV/Å. Atoms tagged 0 stayed where the potentials put them, and those tagged 2 moved as one body. The undoped stacks' and crystalline oxides' values were calculated beforehand in the DFT code, with the same PAW files. A threshold shift is the vacuum step of a blank, which is the same stack with a layer of HfO₂, less this stack's. The blank's layer has as many cations as this one. What HSE06 adds to the blank is taken from a blank with eight. No cell was tested for whether bonds still join the silica to the hafnia.", "check_against_measurements": "At this dose the method failed its check. With La, Al and Y, mean shifts from the blank were 0.165 V off, where predicting no shift gives 0.166, though the three came out in the measured order. From the stack with no layer, which wasn't the check's zero, they were 0.05 V off. The measured values were interpolated or scaled from other doses, and the other elements and quantities are unchecked at this one. Measured with Mg alone, in other stacks: −0.2 V (Ritzenthaler et al., ICICDT 2015) and −0.5 V (Sato et al., VLSI Symposium 2008), both at unknown doses. No measured shift was compared for V.", "limits": "There is no silicon channel, gate metal or fixed charge, and the layer was put at the interface by hand. The potentials have no explicit long-range electrostatics. PET-MAD's energies favour large dipoles more than r²SCAN's do, so it probably exaggerates differences between layers. The slab's free faces can set its gap. The melt's height is fixed by an assumed volume for each oxide, which the added thickness mostly repeats.", "note": "This is one small glass. Its step scatters from glass to glass by 0.6 to 1.2 V, depending on the layer, so only the mean of many is a prediction. A state's shares are as the DFT code divides it among the atoms, and another division would give other shares.", "zero_of_the_shifts": "The blank only adds HfO₂ to HfO₂, which should shift nothing, yet its vacuum step lies 0.21 ± 0.05 V from that of the stack with no layer, for an unknown cause. So the zero of these shifts is unsure by about that much, and those from the blank were mostly more negative than the measured ones. This layer's mean shift is negative from the blank and positive from the stack with no layer, so the calculation doesn't show which way it moves a threshold.", "threshold_shift_of_all_cells_V": {"mean": -0.188, "standard_error": 0.069, "cells": 125, "mean_from_the_stack_with_no_layer": 0.022}, "r2SCAN": {"vacuum_step_hafnia_less_silica_eV": -1.658, "slab_gap_eV": 2.414, "highest_filled_state_shares": {"Si": 0.04, "O": 0.94, "Hf": 0.0, "Mg": 0.01, "V": 0.0}, "lowest_empty_state_shares": {"Si": 0.0, "O": 0.27, "Hf": 0.04, "Mg": 0.01, "V": 0.68}, "threshold_shift_V": 0.426, "largest_force_left_eV_per_angstrom": 0.102, "dopants": {"Mg": {"effective_coordination_number": 3.54, "oxygen_bond_angstrom": 2.016, "share_of_its_oxygens_on_Si": 0.38, "share_of_its_oxygens_on_Hf": 0.62}, "V": {"effective_coordination_number": 3.87, "oxygen_bond_angstrom": 1.712, "share_of_its_oxygens_on_Si": 0.12, "share_of_its_oxygens_on_Hf": 0.88}}, "Si_O_Si_bridges": 45, "oxygens_on_one_Si": 7, "O_O_bonds": 0}, "structure_from_the_learned_potentials": {"cell_angstrom": [10.5, 10.5, 28.0], "elements": "Si Si O O Si O Si O Si Si O O O O O O Si O O Si O O Si O O O O O Si O O O O Si O O Si Si O O Si O Si Si O O Si Si O O O O O O Si O O O O O O O Si O O Si O Si Si O O Si O O O Hf Hf O Hf Hf O Hf Hf O O O O O O Hf O O O O O O O O O Hf Hf O O O Hf Hf O O O Hf O O O O Hf O Hf O O Hf Hf O Hf Hf Hf Hf O O O O O Hf O Hf O O O O O Hf O O O Hf O Mg Mg O O O O O V V O", "tags": "10101111000111100010000110110000000110011110001110101001110001100001000111221222111212212211122122212112111212222121112212112121112222112121112211111111111", "positions_angstrom": [[0.551, 4.435, 11.764], [3.743, 7.962, 6.289], [6.418, 8.119, 12.622], [6.683, 7.696, 8.184], [10.134, 7.198, 12.25], [1.225, 7.624, 9.7], [6.639, 9.638, 12.093], [2.709, 5.604, 9.264], [7.82, 4.75, 7.342], [2.595, 2.684, 7.618], [5.491, 1.182, 6.455], [0.068, 1.022, 14.889], [10.183, 7.445, 16.515], [3.566, 1.053, 13.845], [6.333, 9.811, 10.475], [7.615, 5.301, 8.86], [2.109, 6.927, 8.598], [10.08, 1.79, 8.454], [6.368, 6.64, 10.614], [6.416, 6.373, 9.068], [4.412, 10.348, 8.417], [3.906, 3.559, 7.937], [4.159, 0.345, 6.881], [6.887, 9.642, 15.431], [6.622, 5.479, 13.061], [9.396, 4.462, 7.178], [3.945, 4.043, 13.071], [4.468, 0.955, 10.868], [6.806, 7.455, 6.572], [1.114, 6.364, 7.466], [6.284, 1.548, 8.951], [2.072, 2.208, 9.054], [2.573, 7.153, 5.436], [4.028, 4.717, 9.058], [5.128, 5.672, 8.405], [0.312, 3.911, 10.226], [10.351, 8.475, 9.624], [6.64, 1.864, 7.386], [7.368, 5.939, 6.316], [4.321, 6.435, 12.125], [1.792, 8.876, 13.076], [1.216, 7.465, 12.583], [0.845, 0.324, 11.25], [9.496, 8.738, 6.644], [3.752, 9.564, 5.989], [1.523, 3.654, 6.945], [3.732, 0.37, 12.233], [0.509, 2.417, 9.618], [4.338, 4.248, 10.563], [0.493, 5.216, 5.249], [9.965, 5.625, 12.01], [6.892, 3.44, 7.109], [2.032, 5.053, 11.78], [9.544, 8.254, 8.205], [1.056, 6.641, 5.874], [9.533, 7.984, 10.952], [0.479, 9.94, 9.925], [10.472, 1.62, 10.943], [3.296, 7.754, 7.853], [2.926, 1.389, 6.727], [8.011, 1.134, 6.989], [1.831, 9.145, 14.658], [3.632, 5.003, 11.835], [10.473, 7.84, 5.691], [5.292, 7.533, 5.956], [9.605, 1.288, 6.96], [10.063, 10.273, 6.579], [5.378, 0.387, 9.668], [0.107, 3.94, 6.241], [7.954, 8.522, 6.102], [10.096, 2.412, 5.852], [5.97, 6.623, 12.182], [0.483, 2.331, 19.146], [0.348, 9.098, 19.107], [1.843, 4.026, 20.934], [8.563, 0.525, 22.316], [7.107, 9.645, 17.393], [4.561, 7.531, 20.741], [3.316, 0.527, 22.326], [5.977, 2.276, 21.216], [3.16, 8.981, 18.674], [5.565, 0.489, 14.895], [0.138, 3.098, 14.965], [9.814, 4.029, 20.73], [4.078, 0.275, 16.293], [9.812, 0.528, 20.734], [4.612, 2.28, 22.692], [10.235, 5.273, 14.849], [4.562, 0.531, 20.738], [0.73, 5.777, 21.216], [3.504, 2.262, 18.422], [5.444, 7.592, 17.154], [5.731, 9.871, 18.828], [9.811, 7.528, 20.731], [1.842, 7.529, 20.936], [2.254, 0.948, 11.657], [9.86, 2.28, 22.69], [7.42, 9.278, 22.74], [7.42, 5.773, 22.745], [3.943, 3.073, 14.644], [5.977, 9.277, 21.218], [2.095, 2.548, 15.405], [6.527, 1.285, 16.876], [2.169, 2.277, 22.751], [9.854, 7.371, 18.572], [10.462, 0.46, 18.543], [8.42, 2.8, 18.093], [2.17, 9.278, 22.75], [8.867, 0.044, 17.567], [3.314, 7.527, 22.328], [7.092, 0.527, 20.924], [4.562, 4.035, 20.74], [1.842, 0.527, 20.938], [1.605, 0.389, 17.392], [0.729, 2.277, 21.22], [5.378, 10.418, 12.9], [2.016, 0.456, 15.478], [3.919, 4.293, 16.16], [9.861, 9.273, 22.69], [8.566, 7.524, 22.317], [6.866, 6.205, 17.504], [7.419, 2.275, 22.739], [3.904, 0.266, 18.409], [4.148, 7.248, 18.664], [0.728, 9.276, 21.219], [9.975, 4.094, 18.627], [7.092, 4.027, 20.926], [3.17, 9.287, 12.362], [5.812, 5.937, 19.129], [7.958, 10.314, 12.655], [7.089, 7.525, 20.932], [3.314, 4.027, 22.327], [9.861, 5.774, 22.687], [8.565, 4.024, 22.315], [0.521, 5.799, 19.116], [7.857, 6.22, 15.541], [4.612, 5.778, 22.702], [7.954, 7.952, 18.081], [2.169, 5.778, 22.747], [2.71, 3.883, 17.617], [0.387, 3.42, 13.037], [3.067, 5.661, 18.376], [4.614, 9.28, 22.696], [5.975, 5.775, 21.223], [6.596, 4.225, 16.69], [9.424, 10.182, 13.805], [7.103, 4.458, 14.538], [0.657, 3.889, 16.988], [0.504, 9.893, 12.572], [5.87, 2.472, 14.654], [8.54, 3.042, 15.34], [8.661, 5.581, 18.281], [7.453, 2.739, 16.723], [9.454, 6.685, 15.169], [9.428, 7.733, 13.669]]}, "structure_after_r2SCAN": {"cell_angstrom": [10.5, 10.5, 28.0], "elements": "Si Si O O Si O Si O Si Si O O O O O O Si O O Si O O Si O O O O O Si O O O O Si O O Si Si O O Si O Si Si O O Si Si O O O O O O Si O O O O O O O Si O O Si O Si Si O O Si O O O Hf Hf O Hf Hf O Hf Hf O O O O O O Hf O O O O O O O O O Hf Hf O O O Hf Hf O O O Hf O O O O Hf O Hf O O Hf Hf O Hf Hf Hf Hf O O O O O Hf O Hf O O O O O Hf O O O Hf O Mg Mg O O O O O V V O", "tags": "10101111000111100010000110110000000110011110001110101001110001100001000111221222111212212211122122212112111212222121112212112121112222112121112211111111111", "positions_angstrom": [[0.467, 4.436, 11.717], [3.743, 7.962, 6.289], [6.306, 8.123, 12.622], [6.683, 7.696, 8.184], [10.036, 7.18, 12.204], [1.225, 7.632, 9.701], [6.528, 9.635, 12.095], [2.709, 5.606, 9.263], [7.82, 4.75, 7.342], [2.595, 2.684, 7.618], [5.491, 1.182, 6.455], [-0.138, 0.977, 14.826], [9.909, 7.374, 16.419], [3.404, 1.029, 13.798], [6.256, 9.802, 10.476], [7.615, 5.301, 8.86], [2.109, 6.927, 8.598], [10.08, 1.79, 8.454], [6.354, 6.669, 10.603], [6.416, 6.373, 9.068], [4.412, 10.348, 8.417], [3.906, 3.559, 7.937], [4.159, 0.345, 6.881], [6.517, 9.508, 15.372], [6.484, 5.464, 12.992], [9.396, 4.462, 7.178], [3.856, 4.161, 13.094], [4.409, 0.977, 10.841], [6.806, 7.455, 6.572], [1.114, 6.364, 7.466], [6.284, 1.548, 8.951], [2.072, 2.208, 9.054], [2.573, 7.153, 5.436], [4.028, 4.717, 9.058], [5.128, 5.672, 8.405], [0.272, 3.917, 10.176], [10.345, 8.47, 9.609], [6.64, 1.864, 7.386], [7.368, 5.939, 6.316], [4.222, 6.493, 12.025], [1.698, 8.858, 13.024], [1.107, 7.442, 12.569], [0.781, 0.324, 11.206], [9.496, 8.738, 6.644], [3.752, 9.564, 5.989], [1.523, 3.654, 6.945], [3.647, 0.354, 12.178], [0.503, 2.421, 9.606], [4.289, 4.241, 10.576], [0.493, 5.216, 5.249], [9.865, 5.615, 11.936], [6.892, 3.44, 7.109], [1.944, 5.063, 11.75], [9.544, 8.254, 8.205], [1.056, 6.641, 5.874], [9.486, 7.995, 10.911], [0.449, 9.946, 9.879], [10.419, 1.626, 10.919], [3.296, 7.754, 7.853], [2.926, 1.389, 6.727], [8.011, 1.134, 6.989], [1.702, 9.125, 14.604], [3.545, 5.045, 11.798], [10.473, 7.84, 5.691], [5.292, 7.533, 5.956], [9.605, 1.288, 6.96], [10.063, 10.273, 6.579], [5.35, 0.405, 9.664], [0.107, 3.94, 6.241], [7.954, 8.522, 6.102], [10.096, 2.412, 5.852], [5.871, 6.641, 12.141], [0.136, 2.243, 19.034], [-0.003, 9.016, 19.002], [1.477, 3.943, 20.816], [8.196, 0.442, 22.198], [6.78, 9.53, 17.307], [4.195, 7.447, 20.622], [2.95, 0.444, 22.207], [5.611, 2.193, 21.097], [2.815, 8.893, 18.585], [5.313, 0.462, 14.878], [-0.077, 3.054, 14.886], [9.447, 3.946, 20.612], [3.806, 0.244, 16.261], [9.446, 0.444, 20.616], [4.246, 2.197, 22.574], [9.997, 5.205, 14.766], [4.196, 0.447, 20.62], [0.363, 5.694, 21.098], [3.196, 2.192, 18.334], [5.134, 7.496, 17.022], [5.394, 9.752, 18.747], [9.444, 7.445, 20.612], [1.476, 7.446, 20.817], [2.188, 0.95, 11.604], [9.494, 2.196, 22.572], [7.054, 9.195, 22.621], [7.053, 5.69, 22.626], [3.711, 3.056, 14.567], [5.61, 9.194, 21.1], [1.877, 2.508, 15.351], [6.264, 1.192, 16.76], [1.803, 2.194, 22.633], [9.53, 7.28, 18.462], [10.126, 0.368, 18.429], [8.112, 2.696, 17.991], [1.804, 9.194, 22.632], [8.555, -0.07, 17.434], [2.948, 7.444, 22.209], [6.725, 0.444, 20.806], [4.196, 3.951, 20.622], [1.476, 0.444, 20.819], [1.316, 0.312, 17.341], [0.363, 2.193, 21.101], [5.249, 10.417, 12.869], [1.792, 0.425, 15.449], [3.685, 4.228, 16.112], [9.495, 9.19, 22.572], [8.199, 7.44, 22.198], [6.548, 6.117, 17.389], [7.052, 2.191, 22.621], [3.553, 0.182, 18.374], [3.834, 7.182, 18.53], [0.362, 9.193, 21.1], [9.66, 4.015, 18.513], [6.726, 3.944, 20.807], [3.069, 9.271, 12.301], [5.482, 5.86, 19.01], [7.836, 10.322, 12.653], [6.722, 7.442, 20.814], [2.948, 3.944, 22.208], [9.494, 5.691, 22.569], [8.199, 3.941, 22.197], [0.191, 5.71, 19.004], [7.607, 6.145, 15.447], [4.245, 5.694, 22.584], [7.634, 7.851, 17.967], [1.802, 5.694, 22.628], [2.431, 3.82, 17.522], [0.284, 3.413, 12.98], [2.731, 5.613, 18.268], [4.247, 9.196, 22.578], [5.608, 5.691, 21.105], [6.333, 4.134, 16.6], [9.329, 10.11, 13.737], [6.83, 4.321, 14.415], [0.37, 3.817, 16.89], [0.424, 9.886, 12.515], [5.651, 2.472, 14.607], [8.306, 2.958, 15.249], [8.334, 5.49, 18.192], [7.188, 2.656, 16.599], [9.196, 6.614, 15.07], [9.27, 7.7, 13.593]]}, "run_times": ["melt and quench of 2 cells with the learned potential PET-MAD, 64 runs (155 atoms): 1,816 to 5,618 s each on 4 vCPUs (AMD EPYC, Intel Xeon).", "r²SCAN relaxation, 128 runs (155 atoms): 90 to 798 s each on 16 vCPUs (AMD EPYC, Intel Xeon).", "HSE06 single point, 4 runs (155 atoms): 434 to 780 s each on 16 vCPUs (AMD EPYC)."]}